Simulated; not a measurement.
{"formula": "Pd2Al", "space_group": "Pnma", "property": "relaxed structure and ground state", "method": {"name": "LAK", "program": "VASP 6.6.1", "in_general": "The crystal is relaxed with density functional theory in VASP, a plane-wave PAW code, using LAK, a meta-GGA functional, with spin. DFT starts from a learned potential's guess (PET-MAD or PET-OMat) where that lies near the starting structure, and from the starting structure too where the guess goes far. A few collinear magnetic orders are tried wherever a moment survives, and the relaxation keeps the starting symmetry unless such an order lowers it. All this is at 0 K, for perfectly ordered crystals, without zero-point energy, spin–orbit coupling, a Hubbard U or long-range dispersion forces. VASP gives the energies, forces and stresses, and our own optimiser moves the atoms and the cell, with the stress corrected for the finite cutoff."}, "values": {"volume_Å3_per_atom": 15.15, "density_g_per_cm3": 8.76, "formation_energy_eV_per_atom": -0.7, "band_gap_eV": 0.0, "magnetic_order": "none"}, "structure": {"cell": {"a": 5.554, "b": 4.142, "c": 7.902}, "sites": [["Pd", "4c", 0.0378, 0.25, 0.2066], ["Pd", "4c", 0.1633, 0.25, 0.5664], ["Al", "4c", 0.2003, 0.25, 0.8943]], "relaxed_in": "LAK", "starting_structure": "a calculated one from the Materials Project", "before_relaxation": {"space_group": "Pnma", "cell": {"a": 5.42, "b": 4.072, "c": 7.813}, "sites": [["Pd", "4c", 0.0426, 0.25, 0.2118], ["Pd", "4c", 0.1658, 0.25, 0.5661], ["Al", "4c", 0.1946, 0.25, 0.8949]]}}, "notes_on_the_results": {"notes": ["Relaxed Pd₂Al: space group Pnma, 12 atoms in the primitive cell, 15.15 Å³ per atom, 8.76 g/cm³", "Neighbours: Pd1 has 5 Al (2 at 2.58, 1 at 2.63 and 2 at 2.93 Å) and 8 Pd at 2.86 to 3.00 Å. Pd2 has 5 Al (3 at 2.59, 1 at 2.60 and 1 at 3.00 Å) and 8 Pd at 2.88 to 3.00 Å. Al has 10 Pd at 2.58 to 3.00 Å. The shortest Al–Al distance is 3.47 Å.", "Formation energy: −0.700 eV per atom, from fcc Pd (space group Fm-3m, ferromagnetic in LAK, unlike the real metal) and fcc Al (space group Fm-3m).", "Magnetism: no moments. No lower state came from starting with parallel spins.", "Band gap (LAK): none, so it is a metal. The density of states at the Fermi level, averaged over about 0.1 eV, is 0.38 per eV per atom."]}, "run_times": {"this_calculation": ["VASP, LAK single point, 3 runs (12 atoms, light settings): from 4.6 min (36 k-points, spin-polarised) to 11 min (120 k-points, spin-polarised) on 4 vCPUs (AMD EPYC), summing to 21 min.", "VASP, LAK single point (12 atoms, 240 k-points): 2.8 min on 16 vCPUs (AMD EPYC).", "The learned potential PET-OMat, finite-difference Hessian to precondition DFT's relaxation, 2 runs (12 atoms): 11 to 12 s each on 4 vCPUs (AMD EPYC).", "VASP, LAK relaxation, 2 runs (12 atoms): 8.4 min (240 k-points, 3 steps) and 9.8 min (120 k-points, 5 steps) on 16 vCPUs (AMD EPYC).", "VASP, LAK single point with band energies (12 atoms, 240 k-points, bands at 137 k-points): 13 min on 16 vCPUs (AMD EPYC).", "Together these used 10 vCPU-hours."]}}